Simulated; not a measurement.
{"formula": "Ca2NiO4", "space_group": "I4/mmm", "property": "relaxed structure and formation energy", "method": {"name": "r²SCAN", "program": "dft", "known_error": "On oxides and halides in our tests, it missed measured formation enthalpies by 0.07 eV per atom and volumes by 1% on average. Its competing phases and elements may have used any of our builds. Put on one zero, their energies agreed within 0.13 meV per atom in nine of ten, but about one magnetic run in fifty ended in another state."}, "notes": ["A learned potential took the relaxation's first steps, and DFT finished it. No distortion of lower symmetry was looked for, except any that an order of spins or orbitals brings, so the crystal may be unstable against one.", "The hull is built from a list of measured and predicted phases of these elements, in the same method. Most of those were relaxed by a learned potential and then loosely by DFT, which in a few left the potential's cell as it was.", "In our tests the cohesive energies of 22 transition metals missed by 0.4 eV per atom on average, and a compound carries its elements' errors in proportion.", "The states at the Fermi level are averaged over about 0.1 eV.", "A label such as O1 counts that element's sites, in the structure's order.", "The formation energy is relative to fcc Ca, ferromagnetic fcc Ni and O₂ molecules.", "Without a U, r²SCAN can turn an insulating oxide or halide with moments into a metal.", "r²SCAN can give a metal moments that are too large, or that the real one lacks, and can choose the wrong order."], "caution": "Some of these results are doubtful; see the notes after them.", "structure": {"cell": {"a": 3.68, "c": 11.655}, "sites": [["Ca", "4e", 0, 0, 0.3579], ["Ni", "2a", 0, 0, 0], ["O", "4c", 0, 0.5, 0], ["O", "4e", 0, 0, 0.162]], "relaxed_in": "r²SCAN", "before_relaxation": {"source": "a calculated one from the Open Quantum Materials Database", "space_group": "I4/mmm", "cell": {"a": 3.716, "c": 11.595}, "sites": [["Ca", "4e", 0, 0, 0.3594], ["Ni", "2a", 0, 0, 0], ["O", "4c", 0, 0.5, 0], ["O", "4e", 0, 0, 0.1637]]}}, "values": {"formation_energy_eV_per_atom": -2.234, "energy_above_hull_meV_per_atom": 65, "cohesive_energy_eV_per_atom": 5.12, "band_gap_eV": 0.0, "states_at_fermi_level_per_eV_per_atom": 0.45, "unenhanced_sommerfeld_coefficient_mJ_per_K2_per_mol_of_atoms": 1.06, "density_g_per_cm3": 4.27, "volume_Å3_per_atom": 11.27, "magnetic_order": "ferromagnetic", "kind_of_order_is_decided_in_this_method": false, "net_moment_μB_per_formula_unit": 0.08, "dimensions_of_bonding": 3, "is_polar": false, "nearest_neighbours_Å": {"Ni–O": 1.84, "Ca–O": 2.28}, "neighbours": {"Ca": "9 O (1 at 2.28, 4 at 2.48 and 4 at 2.61 Å)", "Ni": "6 O (4 at 1.84 and 2 at 1.89 Å) [NiO₆ octahedron]", "O1": "2 Ni at 1.84 Å (180° apart) and 4 Ca at 2.48 Å", "O2": "1 Ni at 1.89 Å and 5 Ca (1 at 2.28 and 4 at 2.61 Å)"}, "shortest_distances_of_other_pairs_Å": {"Ca–Ni": 3.08, "Ca–Ca": 3.31, "Ni–Ni": 3.68}, "lowest_mixture_of_other_formulas": [{"formula": "Ca4NiO6", "space_group": "R-3c", "share_of_atoms": 0.524, "formation_energy_eV_per_atom": -2.64, "structure_is_by_analogy": true}, {"formula": "CaNiO3", "space_group": "P6_322", "share_of_atoms": 0.476, "formation_energy_eV_per_atom": -1.924, "structure_is_from": "our own calculations"}], "energy_above_that_mixture_meV_per_atom": 65}, "notes_on_the_results": {"notes": ["Through its 9 O, Ca shares faces with 5 Ca and 4 Ni, edges with 4 Ca, and corners with 8 Ca and 1 Ni. Through its 6 O, Ni shares faces with 8 Ca, and corners with 2 Ca and 4 Ni (Ni–O–Ni 180°).", "Another structure of this formula, one built by analogy with a form of Ca₂MnO₄, in space group I4_1/acd, lies 32 meV per atom below the crystal. That structure has a formation energy of −2.266 eV per atom and 11.2 Å³ per atom, and is listed with 28 atoms in its primitive cell. On its own mesh of k-points, that structure's gap is 0.1 eV in r²SCAN (a full calculation, which looks between those k-points, may find it up to 1 eV narrower, or closed).", "The magnetic order is undecided, since the lowest states are too close to rank with confidence."]}, "run_times": {"relaxation_and_ground_state": ["The learned potential PET-OMat, first guess at the structure, which DFT may not use (7 atoms): 12 s on 4 vCPUs (Intel Xeon).", "r²SCAN single point, 17 runs: from 5 s (7 atoms, 147 k-points, spin-polarised) to 67 s (7 atoms, 1,200 k-points, spin-polarised) on 4 vCPUs, summing to 5.0 min.", "r²SCAN single point, 2 runs (14 atoms, spin-polarised, light settings): 8 s (288 k-points) and 13 s (128 k-points) on 16 vCPUs (AMD EPYC).", "r²SCAN relaxation, 2 runs (7 atoms, 512 k-points, spin-polarised, 8 steps): 13 to 23 s each on 4 vCPUs.", "r²SCAN single point with band energies (7 atoms, 1,200 k-points, bands at 256 k-points, spin-polarised): 30 s on 4 vCPUs (AMD EPYC 9R45).", "Together these used 31 vCPU-minutes."]}}